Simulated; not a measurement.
{"formula": "Th3As4", "space_group": "I-43d", "property": "spin–orbit splittings at the band edges", "method": {"name": "r²SCAN with spin–orbit coupling", "program": "dft", "known_error": "In our tests on 11 semiconductors with no atom heavier than tellurium, r²SCAN's split-off energies were typically 5% under the measured ones (in Carrier and Wei, arXiv:cond-mat/0403409), while its gaps are usually too narrow, and its spin splittings have had only one test against measurement (Sakano et al., arXiv:1205.3005)."}, "notes": ["The bands, and so the gap, were made self-consistent with spin–orbit coupling, with no atom moved.", "Coordinates of k are in the reciprocal axes of the conventional cell.", "The remaining notes are on the crystal's structure and ground state.", "With spin–orbit coupling a gap in r²SCAN+rVV10 is usually too narrow, so it needn't be nearer the real one than the gap without."], "caution": "The crystal's structure or ground state is in some doubt; see the notes after the results.", "structure": {"cell": {"a": 8.872}, "sites": [["Th", "12a", 0.375, 0, 0.25], ["As", "16c", 0.0782, 0.0782, 0.0782]], "relaxed_in": "r²SCAN+rVV10", "starting_structure": "a calculated one from the Materials Project"}, "values": {"r²SCAN_gap_without_the_coupling_eV": 0.53, "r²SCAN_gap_with_the_coupling_eV": 0.4, "valence_top_at": "near k = (0.37, 0.01, 0)", "conduction_bottom_at": "near k = (0.02, 0.01, 0.01)", "valence_spin_splitting_meV": 0, "conduction_spin_splitting_meV": 4}, "measured": ["The measured band gap is 0.43 eV, at an unstated temperature, taken here to be of the form with space group I-43d (quoted by Shein and Ivanovskii, arXiv:1009.4282, 2010).", "A measured gap includes the effects of vibrations and of spin–orbit coupling, which usually narrow it, and an optical one is lower again by the exciton's binding. Where the gap is indirect, a value that isn't said to be direct or indirect may be the lowest direct gap.", "Measured: band gap 0.39 eV (experimental value quoted from Schoenes et al.).", "Measured: band gap 0.43 eV (experimental value quoted from the Gmelin handbook)."], "ground_state": {"method": "r²SCAN+rVV10", "program": "dft", "energy_above_hull_meV_per_atom": 0, "magnetic_order": "none"}, "notes_on_the_results": {"notes": ["Without the coupling, neither edge is a threefold level that lies clear of the other bands, so no split-off energy is given.", "Spins at the valence edge: the band's two branches lie within 1 meV of each other. The edge is a valley away from the k-points at which time reversal makes them meet, so it has no linear coefficient.", "Spins at the conduction edge: the band's two branches lie 3.7 meV apart. The edge lies 0.018 Å⁻¹ from Γ, where time reversal makes them meet, and 1.0 meV lower than the band there. At Γ the level is fourfold, or nearly, so no one linear coefficient describes it. In the directions that were tried, a step of 0.004 Å⁻¹ parts the two levels nearest the gap as an α of up to 0.10 eV Å would, which doesn't count.", "The remaining notes are on the crystal's structure and ground state.", "At its size, the gap in r²SCAN+rVV10 is typically 20 to 40% too narrow, by our tests, and can be under half the real one."]}, "run_times": {"this_property": ["r²SCAN single point, 2 runs (14 atoms): 11 s (5×5×5 k-mesh) and 15 s (3×3×3 k-mesh) on 4 vCPUs.", "r²SCAN single point with band energies, 3 runs (14 atoms, 4×4×4 k-mesh): from 15 s (bands at 7 k-points) to 39 s (bands at 11 k-points) on 4 vCPUs, summing to 71 s.", "r²SCAN+SOC single point with band energies (14 atoms, 4×4×4 k-mesh, with a search for the band edges over many further k-points): 1.9 min on 16 vCPUs (AMD EPYC).", "Together these used 37 vCPU-minutes."]}}